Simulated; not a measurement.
{"formula": "RbGd(SO4)2·H2O", "space_group": "P2_1/c", "property": "band gap and magnetic moments under pressure", "method": {"name": "r²SCAN, from cells of slightly less and more volume with the shape and atoms relaxed, at 0 K", "program": "dft", "known_error": "In our tests of r²SCAN on nine mostly stiff crystals without moments, the gap's dE/d ln V was on average 1.0 eV from the measured one and its dE/dP 7 meV per GPa, though a soft crystal's error per GPa can be many times that, and those tests say nothing of a magnet's slopes."}, "notes": ["The remaining notes are on the crystal's structure and ground state.", "The gap in r²SCAN is typically 20 to 30% too narrow, by our tests.", "r²SCAN can choose the wrong magnetic order, or give one to a crystal that really has none."], "caution": "Some of these results are doubtful; see the notes after them.", "values": {"gap_slope_with_pressure_meV_per_GPa": null, "gap_slope_with_log_volume_eV": null, "least_direct_gap_slope_with_log_volume_eV": null, "log_moment_slope_with_log_volume": 0.0, "hydrostatic_bulk_modulus_GPa": 37.0}, "structure": {"cell": {"a": 10.299, "b": 8.334, "c": 10.476, "beta": 119.43}, "sites": [["Rb", "4e", 0.2073, 0.1591, 0.1798], ["Gd", "4e", 0.255, 0.64, 0.039], ["H", "4e", 0.3283, 0.5178, 0.4798], ["H", "4e", 0.4436, -0.0601, 0.1386], ["S", "4e", 0.057, 0.6357, 0.1839], ["S", "4e", 0.5057, 0.706, 0.9024], ["O", "4e", 0.069, 0.7397, 0.5877], ["O", "4e", 0.0859, 0.7069, 0.3241], ["O", "4e", 0.0957, 0.0678, 0.3882], ["O", "4e", 0.1676, 0.5111, 0.2038], ["O", "4e", 0.3422, 0.5835, 0.5622], ["O", "4e", 0.3787, 0.6205, 0.902], ["O", "4e", 0.4048, 0.0902, 0.6301], ["O", "4e", 0.4025, 0.2115, -0.0406], ["O", "4e", 0.4447, 0.6769, 0.2795]], "relaxed_in": "r²SCAN", "starting_structure": "a calculated one from the Materials Project"}, "ground_state": {"method": "r²SCAN", "program": "dft", "energy_above_hull_meV_per_atom": 0, "band_gap_eV": 4.63, "magnetic_order": "ferromagnetic", "kind_of_order_is_decided_in_this_method": false}, "notes_on_the_results": {"notes": ["With 2% less and more volume (steps of 0.02 in ln V), and the shape and atoms relaxed, in the same magnetic order, the pressure changes by +0.77 and −0.71 GPa, which is a bulk modulus of 37.0 GPa. Each 1% of volume changes a by 0.12%, b by 0.72% and c by 0.22%, and the angles too.", "The r²SCAN gap changes by +69 meV when squeezed and by −78 meV when stretched. Those make no single slope. The squeezed side alone gives a dE/d ln V of −3.47 eV and the stretched side −3.92, and neither counts as a result.", "The least direct gap changes by +70 meV when squeezed and by −80 meV when stretched. Those make no single slope. The squeezed side alone gives a dE/d ln V of −3.50 eV and the stretched side −3.99, and neither counts as a result.", "The integral of the spin density's size, which is 0.47 μB per atom, changes by 0.00% when squeezed and by 0.00% when stretched, so d ln m/d ln V is 0.00. The net moment doesn't change.", "Its elastic constants didn't settle whether the structure is mechanically stable, and these results are for it with its symmetry kept.", "The remaining notes are on the crystal's structure and ground state.", "The crystal's relaxation moved far from the starting structure.", "The magnetic order is undecided, since the lowest states are too close to rank with confidence."]}, "run_times": {"this_property": ["r²SCAN relaxation in a fixed cell, 7 runs (60 atoms, 60 k-points, spin-polarised): from 2.2 min (7 steps) to 8.4 min (8 steps) on 16 vCPUs, summing to 26 min.", "r²SCAN single point with band energies, 3 runs (60 atoms, 60 k-points, spin-polarised): from 66 s to 79 s (both of those: bands at 44 k-points) on 16 vCPUs (AMD EPYC), summing to 3.5 min.", "Together these used 7.8 vCPU-hours."]}}